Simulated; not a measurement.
{"formula": "La3CoInS7", "space_group": "P6_3", "property": "band gap", "method": {"name": "HSE06, without phonons or spin–orbit coupling", "program": "dft", "known_error": "In our tests on 44 magnetic insulators of 3d metals, HSE06 missed the measured gap, mostly an edge of absorption, by 0.7 eV on average, and was usually too wide."}, "notes": ["Whether the gap is direct is judged in the zone of the magnetic cell, which is twice as large as the crystal's primitive cell and folds its bands.", "HSE06 can open a false gap in a magnetic chalcogenide, pnictide or intermetallic compound of V, Cr, Fe, Co or Ni that is really a metal, or make a real gap far too wide: in one of our tests three times the measured one.", "HSE06 with spin–orbit coupling isn't set up here for magnets.", "Spin–orbit coupling, which is left out, may change this gap.", "The remaining notes are on the crystal's structure and ground state.", "r²SCAN can choose the wrong magnetic order, or give one to a crystal that really has none."], "caution": "The crystal's structure or ground state is in some doubt; see the notes after the results.", "structure": {"cell": {"a": 10.155, "c": 6.353}, "sites": [["La", "6c", 0.1515, 0.3736, 0], ["Co", "2a", 0, 0, 0.1869], ["In", "2b", "1/3", "2/3", 0.5713], ["S", "2b", "1/3", "2/3", 0.193], ["S", "6c", 0.0822, 0.5669, 0.7372], ["S", "6c", 0.0942, 0.2243, 0.4191]], "relaxed_in": "r²SCAN", "starting_structure": "a measured one from the Crystallography Open Database"}, "values": {"band_gap_eV": 2.17, "gap_type": "indirect, but nearly direct", "least_direct_gap_eV": 2.18, "band_gap_with_spin_orbit_eV": null}, "ground_state": {"method": "r²SCAN", "program": "dft", "energy_above_hull_meV_per_atom": 29, "band_gap_eV": 0.96, "magnetic_order": "antiferromagnetic"}, "notes_on_the_results": {"notes": ["The remaining notes are on the crystal's structure and ground state.", "In its magnetic order, a distortion shifts atoms by up to 0.02 Å, which is averaged out in the structure that is given."]}, "run_times": {"this_property": ["HSE06 single point with band energies (48 atoms, 4 k-points, bands at 2 k-points, spin-polarised): 2.0 min on 32 vCPUs (AMD EPYC)."]}}